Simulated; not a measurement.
{"formula": "Cs3AcF7", "space_group": "Cm", "property": "electric field gradients and quadrupole couplings", "method": {"name": "r²SCAN", "program": "dft", "known_error": "In our tests on 74 crystals, none a known magnet or with a U, 83 quadrupole couplings lay typically 10% from the measured ones, but small ones can be far off, and in four salts with nearly degenerate d orbitals Fe's Mössbauer splittings were mostly 1.6 to 3 times too large."}, "notes": ["The gradients are for atoms at rest. Vzz is the tensor's principal value of largest size. A coupling is the size of eQVzz/h, for the isotope's tabulated quadrupole moment Q (Stone, IAEA, INDC(NDS)-0833, 2021). A site's number counts its element's sites in the structure's order.", "We haven't compared a gradient at Ac with measurement, so the known error doesn't cover it.", "The gradients are those of the magnetic state, whose order, uneven filling of the orbitals or slight distortion can give a site a gradient or an asymmetry that the structure's symmetry forbids. Where it makes a site's atoms differ, the largest is given. An NQR line leaves out the hyperfine field of that order, which would split it.", "The values leave out spin–orbit coupling.", "The remaining notes are on the crystal's structure and ground state.", "Where the moments lie on non-metals, the gap in r²SCAN can be far narrower than a hybrid functional's.", "With spin–orbit coupling a gap in r²SCAN is usually too narrow, so it needn't be nearer the real one than the gap without.", "r²SCAN can choose the wrong magnetic order, or give one to a crystal that really has none."], "caution": "Some of these results are doubtful; see the notes after them.", "values": {"sites": {"Cs1": {"Vzz_1e21_V_per_m2": 15.2, "asymmetry": 0.43, "Vzz_axis": "along c", "isotope": "133Cs", "quadrupole_coupling_size_MHz": 1.26, "highest_NQR_line_MHz": 0.265}, "Cs2": {"Vzz_1e21_V_per_m2": 11.7, "asymmetry": 0.92, "Vzz_axis": "along b", "isotope": "133Cs", "quadrupole_coupling_size_MHz": 0.97, "highest_NQR_line_MHz": 0.189}, "Ac": {"Vzz_1e21_V_per_m2": 26.8, "asymmetry": 0.65}, "F1": {"Vzz_1e21_V_per_m2": 0.72, "asymmetry": 0.59}, "F2": {"Vzz_1e21_V_per_m2": 0.74, "asymmetry": 0.54}, "F3": {"Vzz_1e21_V_per_m2": 22.9, "asymmetry": 0.04}, "F4": {"Vzz_1e21_V_per_m2": 12.5, "asymmetry": 0.05}, "F5": {"Vzz_1e21_V_per_m2": 0.48, "asymmetry": 0.99}}}, "structure": {"cell": {"a": 9.895, "b": 9.119, "c": 7.765, "beta": 125.4}, "sites": [["Cs", "2a", 0, 0, 0], ["Cs", "4b", 0.0142, 0.2766, 0.5494], ["Ac", "2a", 0.5184, 0, 0.0549], ["F", "2a", 0.3579, 0, 0.1979], ["F", "2a", 0.6709, 0, 0.9006], ["F", "2a", 0.7642, 0, 0.4416], ["F", "4b", 0.1503, 0.2722, 0.2809], ["F", "4b", 0.3669, 0.1949, 0.8082]], "relaxed_in": "r²SCAN", "starting_structure": "a calculated one from the Alexandria database"}, "ground_state": {"method": "r²SCAN", "program": "dft", "energy_above_hull_meV_per_atom": 92, "magnetic_order": "ferromagnetic", "kind_of_order_is_decided_in_this_method": false}, "notes_on_the_results": {"notes": ["Where the asymmetry is near 1, Vzz's sign and axis say little.", "The remaining notes are on the crystal's structure and ground state.", "The crystal's relaxation moved far from the starting structure.", "The magnetic order is undecided, since the lowest states are too close to rank with confidence."]}, "run_times": {"this_property": ["r²SCAN single point with electric field gradients (11 atoms, 128 k-points, spin-polarised): 26 s on 16 vCPUs (Intel Xeon)."]}}